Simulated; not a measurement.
{"formula": "Ta4Nb3Mo4", "space_group": "C2/m", "property": "Bader charges", "method": {"name": "r²SCAN, with Bader's analysis of the density", "program": "our DFT code", "known_error": "In our tests on over 100 crystals, our DFT code's and VASP's mean charges of an element differed by 0.01 e in the median, and by about 0.3 e at most, in perchlorates, where our DFT code's match a calculation with all the electrons."}, "notes": ["Sites are numbered by element in the order of the structure's list, and are given only where an element's atoms differ by 0.05 e or more.", "A Bader charge is not an oxidation state: in a salt it's usually smaller, and in an alloy it also counts how the atoms share the space.", "Our own script averages the atoms' charges, and gives any maximum of the density on a bond between two like atoms of a non-metal or metalloid to those atoms.", "Electrons between the atoms, as in an electride, count as an atom's unless the density has a maximum there.", "The values leave out spin–orbit coupling."], "values": {"mean_charges_e": {"Ta": 0.21, "Nb": 0.38, "Mo": -0.5}, "charges_of_unlike_sites_e": {"Ta1": 0.19, "Ta2": 0.24, "Nb1": 0.42, "Nb2": 0.37, "Mo1": -0.54, "Mo2": -0.47}, "mean_basin_volumes_Å3": {"Ta": 16.9, "Nb": 15.8, "Mo": 18.2}}, "structure": {"cell": {"a": 28.843, "b": 4.511, "c": 2.891, "beta": 94.02}, "sites": [["Ta", "4i", 0.0901, 0, 0.707], ["Ta", "4i", 0.273, 0, 0.2061], ["Nb", "2a", 0, 0, 0], ["Nb", "4i", 0.3638, 0, 0.8912], ["Mo", "4i", 0.1817, 0, 0.4469], ["Mo", "4i", 0.4549, 0, 0.6398]], "relaxed_in": "r²SCAN", "starting_structure": "a calculated one from the Alexandria database"}, "ground_state": {"method": "r²SCAN", "program": "our DFT code", "energy_above_hull_meV_per_atom": 58, "magnetic_order": "none"}, "run_times": {"this_property": ["Our DFT code, r²SCAN single point with Bader charges (11 atoms, 504 k-points): 19 s on 16 vCPUs (AMD EPYC)."]}}